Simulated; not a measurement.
{"molecule": "GeH3(CF3)", "what": "The cross section and rate for the ionisation of (trifluoromethyl)germane by electrons, with its polarisability, in the gas", "formula": "CH3F3Ge", "ligands": {"CF3": "trifluoromethyl"}, "about": "Each species is calculated as one molecule in vacuum, in its lowest form found. Molecules are chosen to fill series, and some have never been made.", "series": ["The ions of MH3(CF3), in the gas", "The ions of GeH3X, in the gas", "The ions of GeHₙ(CF3), in the gas"], "method": {"structure": "The lowest form found of the neutral, a singlet, from starts that the learned potential OrbMol-v2 proposed. It was relaxed in ωB97X-D3(BJ), in PySCF.", "cross_section": "The binary-encounter-Bethe (BEB) model of Kim and Rudd (Phys. Rev. A 50, 3954), a formula with no fitted constant, on the binding and kinetic energies of Hartree–Fock orbitals from PySCF 2.15.1. Those are in def2-TZVP. The level with the largest share (96%) of the orbital that ωB97X-D3(BJ)'s ion lacks is moved to ωB97M-V's vertical ionisation energy, as is any that lies above that, and the others keep Hartree–Fock's energies, which are often too deep. The rates depend strongly on those levels, so they're rougher than the peak. It's the total over all the ions that a collision gives, but leaves out excitation followed by autoionisation. Orbitals of like energies are listed together. Atoms beyond Ne have that basis uncontracted, and SBKJC core potentials, after Huo and Kim (Chem. Phys. Lett. 319, 576). Ionisation from those cores is left out.", "on_G₀W₀'s_levels": "The same sum, on ωB97X-D3(BJ)'s orbitals in that basis, with their binding energies from PySCF's G₀W₀ (density-fitted, by analytic continuation), and with no level moved. Each estimates a band of the photoelectron spectrum, without spin–orbit coupling, though beyond about 20 eV a real band often breaks up into satellites. Levels that DFT puts deeper than 40 eV only keep DFT's energies, and are marked so. A level's make-up is Löwdin's, in the free atoms' orbitals.", "dipole_and_polarisability": "ωB97M-V without its VV10 term, in PySCF, with all electrons in x2c-TZVPPall and diffuse functions. The polarisability is the electronic part alone, from the dipole in small static fields."}, "checks_against_measurements": ["On 13 measured peak cross sections of main-group molecules (etchants, CO2 and halides of Si, Ga, Ge and Sn), BEB on Hartree–Fock's levels is off by a mean of 1.54 Å² (20.6%), and it misses the limits that were set beforehand (20% in values, 50% in their differences, and 85% of those with the right sign). Its mean signed error is -9.8%, and its largest is 3.71 Å². Its differences between related molecules are 38% off, and 10 of the 11 that are clearly not zero have the right sign. On those 13, BEB on G₀W₀'s levels is off by 22.7%, and misses the limits too. On 7 more (alcohols, oxides of nitrogen and C2H2), which are too few to judge, the two are off by 12.5% and 20.6%, or 16.1% and 19.5% with a rough value for SiMe4.", "The rates, and the cross sections away from the peak, aren't checked.", "On 240 measured photoelectron bands up to 20 eV, of 50 small closed-shell molecules with no metal (matched in order), G₀W₀ is off by a mean of 0.24 eV (1.6%) and at most 1.0 eV, which passes the limit of 3% that was set beforehand. On 58 measured first bands of closed shells, many with heavy atoms, G₀W₀ is off by a mean of 0.15 eV (1.3%) and at most 0.5 eV, which passes the limit of 3% that was set beforehand. Radicals' aren't checked.", "On 16 measured polarisabilities (of hydrides, halides, three metallocenes and OsO4), ωB97M-V is off by a mean of 0.31 Å³ (3.6%), which passes the limit of 6% that was set beforehand, as do its trends. It had no case like this one, so this counts as unchecked."], "vertical_ionisation_energy_eV": {"ωB97M-V": 11.84, "PBE0-D3(BJ)": 11.7, "r²SCAN-D4": 11.48, "B2GP-PLYP-D3(BJ)": 11.92, "CCSD(T)": 12.04}, "Hartree–Fock_orbitals_[binding_eV,kinetic_eV,electrons]": [[13.2, 51.4, 2, "moved to the ionisation energy"], [13.7, 14.8, 4], [17.5, 94.3, 2], [17.9, 90.7, 4], [19.1, 84.7, 4], [19.7, 38.3, 2], [22.0, 75.5, 4], [22.7, 45.4, 2], [26.2, 74.3, 2], [44.2, 105.4, 4], [46.7, 91.8, 2], [312.6, 436.5, 2], [716.5, 1013.4, 6]], "BEB_cross_section_Å²": {"12 eV": 0.0101, "15 eV": 0.441, "20 eV": 1.69, "30 eV": 4.34, "50 eV": 6.94, "70 eV": 7.84, "100 eV": 8.07, "200 eV": 6.98, "500 eV": 4.42, "1000 eV": 2.77}, "its_peak": {"eV": 94, "Å²": 8.08}, "BEB_rate_coefficient_for_Maxwellian_electrons_m³_per_s": {"kT = 2 eV": {"value": 5.9e-17, "with_the_methods'_highest_and_lowest_ionisation_energies": [5.5e-17, 6.5e-17]}, "kT = 3 eV": {"value": 7e-16, "with_the_methods'_highest_and_lowest_ionisation_energies": [6.8e-16, 7.5e-16]}, "kT = 5 eV": {"value": 6.2e-15, "with_the_methods'_highest_and_lowest_ionisation_energies": [6.1e-15, 6.4e-15]}, "kT = 10 eV": {"value": 4.2e-14, "with_the_methods'_highest_and_lowest_ionisation_energies": [4.1e-14, 4.2e-14]}}, "on_G₀W₀'s_levels": {"G₀W₀_levels_[binding_eV,kinetic_eV,electrons,make-up]": [[12.2, 58.0, 2, "41% F 2p, 22% Ge 4p"], [13.2, 17.2, 4, "56% H 1s, 37% Ge 4p"], [15.1, 96.3, 2, "100% F 2p"], [15.7, 89.6, 4, "96% F 2p"], [16.7, 85.0, 4, "99% F 2p"], [18.0, 46.2, 2, "45% F 2p, 21% H 1s"], [20.0, 77.2, 4, "75% F 2p"], [20.5, 35.4, 2, "29% F 2p, 28% Ge 4s"], [23.4, 73.9, 2, "47% F 2p, 21% C 2s"], [38.0, 105.8, 4, "83% F 2s"], [40.6, 90.1, 2, "69% F 2s"], [286.1, 436.0, 2, "100% C 1s", "DFT's"], [674.7, 1012.8, 6, "100% F 1s", "DFT's"]], "BEB_cross_section_Å²": {"15 eV": 0.489, "20 eV": 2.09, "30 eV": 5.13, "50 eV": 7.96, "70 eV": 8.91, "100 eV": 9.11, "200 eV": 7.83, "500 eV": 4.93, "1000 eV": 3.08}, "its_peak": {"eV": 92, "Å²": 9.13}, "BEB_rate_coefficient_for_Maxwellian_electrons_m³_per_s": {"kT = 2 eV": 6.7e-17, "kT = 3 eV": 8.3e-16, "kT = 5 eV": 7.4e-15, "kT = 10 eV": 4.9e-14}, "agreement": "Its first level, at 12.17 eV, is 3% above ωB97M-V's vertical ionisation energy. Its peak is 13% above that on Hartree–Fock's levels, and its rate at kT = 3 eV is 18% above theirs."}, "in_ωB97M-V": {"dipole_moment_D": 2.36, "mean_polarisability_Å³": 7.14}, "atoms_in_ωB97X-D3(BJ)_Å": "Ge 0.000 0.000 0.000; H 1.193 0.802 0.514; H -0.524 0.552 -1.324; H 0.319 -1.490 -0.095; F -2.567 -0.507 1.004; C -1.469 0.202 1.345; F -1.859 1.488 1.482; F -1.093 -0.226 2.571", "run_times": ["ωB97X-D3(BJ) relaxations of a neutral species, with its vibrations, and its single points in four functionals and with spin–orbit coupling, and its ions at that structure, its Hartree–Fock orbitals and its dipole in small fields, in PySCF (8 atoms): 419 s on 4 vCPUs (AMD EPYC).", "ωB97X-D3(BJ) single points of a neutral and its cation, with the neutral's Hartree–Fock orbitals and G0W0 levels, in PySCF (8 atoms): 55 s on 4 vCPUs (Intel Xeon)."]}